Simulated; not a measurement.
{"formula": "ZrTe5", "space_group": "Cm", "property": "spin–orbit splittings at the band edges", "method": {"name": "r²SCAN with spin–orbit coupling", "program": "dft", "known_error": "In our tests on 11 semiconductors with no atom heavier than tellurium, r²SCAN's split-off energies were typically 5% under the measured ones (in Carrier and Wei, arXiv:cond-mat/0403409), while its gaps are usually too narrow, and its spin splittings have had only one test against measurement (Sakano et al., arXiv:1205.3005)."}, "notes": ["The bands, and so the gap, were made self-consistent with spin–orbit coupling, with no atom moved.", "Coordinates of k are in the reciprocal axes of the conventional cell.", "The remaining notes are on the crystal's structure and ground state.", "With spin–orbit coupling a gap in r²SCAN+rVV10 is usually too narrow, so it needn't be nearer the real one than the gap without."], "caution": "The crystal's structure or ground state is in some doubt; see the notes after the results.", "structure": {"cell": {"a": 13.897, "b": 3.998, "c": 8.904, "beta": 127.44}, "sites": [["Zr", "2a", 0, 0, 0], ["Te", "2a", 0.0572, 0, 0.7295], ["Te", "2a", 0.3664, 0, 0.681], ["Te", "2a", 0.5167, 0, 0.2618], ["Te", "2a", 0.6951, 0, 0.191], ["Te", "2a", 0.7523, 0, 0.9094]], "relaxed_in": "r²SCAN+rVV10", "starting_structure": "a calculated one from the Alexandria database"}, "values": {"r²SCAN_gap_without_the_coupling_eV": 0.42, "r²SCAN_gap_with_the_coupling_eV": 0.18, "valence_top_at": "near k = (0.99, 0.03, −0.5)", "conduction_bottom_at": "near k = (0.99, 0.02, 0.01)", "valence_spin_splitting_meV": 210, "valence_spin_splitting_coefficient_α_eV_Å": 3.3, "conduction_spin_splitting_meV": 94, "conduction_spin_splitting_coefficient_α_eV_Å": 2.1}, "measured": ["Measured on ZrTe5 (orthorhombic Cmcm): band gap 0.01 eV (single crystal, 2 K, magneto-optical transmission).", "Measured on ZrTe5 (Cmcm): optical gap 0.07 eV (single crystal, sample B, sample-dependent absorption onset, optical conductivity).", "Measured on ZrTe5 (Cmcm): optical gap 0.03 eV (single crystal, 3e+16 carriers per cm³, low-carrier sample A, absorption onset well above the 6 meV band gap, optical conductivity)."], "ground_state": {"method": "r²SCAN+rVV10", "program": "dft", "energy_above_hull_meV_per_atom": 41, "magnetic_order": "none"}, "notes_on_the_results": {"notes": ["Without the coupling, neither edge is a threefold level that lies clear of the other bands, so no split-off energy is given.", "Spins at the valence edge: the band's two branches lie 209 meV apart. The edge lies 0.041 Å⁻¹ from the zone-boundary point k = (1, 0, −0.5), where time reversal makes them meet, and 80 meV higher than the band there. Near that point they part by 2αk, with a linear coefficient α of 3.27 eV Å along [0 1 0] and next to nothing across it. The spins keep mostly to one axis, roughly along [0 0 1]. Their component along it makes up 100% of their squared length, with each direction of k weighted by its splitting squared. By the same measure, Rashba's pattern makes up 50%.", "Spins at the conduction edge: the band's two branches lie 94 meV apart. The edge lies 0.025 Å⁻¹ from the zone-boundary point k = (1, 0, 0), where time reversal makes them meet, and 27 meV lower than the band there. Near that point they part by 2αk, with a linear coefficient α of 2.07 eV Å along [0 1 0], 0.33 along [3 0 −1], and next to nothing at right angles to both. The spins keep mostly to one axis, roughly along [1 0 2]. Their component along it makes up 98% of their squared length, with each direction of k weighted by its splitting squared. By the same measure, Rashba's pattern makes up 50%.", "The remaining notes are on the crystal's structure and ground state.", "The crystal lies 41 meV per atom above another structure of this formula, one from the Materials Project in space group Cmcm.", "In r²SCAN+rVV10, a gap as narrow as this crystal's is often half the real one, or less."]}, "run_times": {"this_property": ["r²SCAN single point, 2 runs (6 atoms): 7 s (48 k-points) and 15 s (225 k-points) on 4 vCPUs (AMD EPYC).", "r²SCAN single point with band energies (6 atoms, 135 k-points, bands at 184 k-points): 12 s on 16 vCPUs (AMD EPYC).", "r²SCAN single point with band energies, 4 runs (6 atoms, 135 k-points): from 11 s (bands at 20 k-points) to 16 s (bands at 16 k-points) on 4 vCPUs (AMD EPYC), summing to 53 s.", "r²SCAN+SOC single point with band energies (6 atoms, 81 k-points, with a search for the band edges over many further k-points): 25 s on 16 vCPUs (AMD EPYC).", "Together these used 15 vCPU-minutes."]}}